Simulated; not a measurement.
{"formula": "Pd4PtAu4", "space_group": "I4/mmm", "property": "Mössbauer parameters", "of": {"nucleus": "197Au"}, "method": {"name": "r²SCAN", "program": "dft", "known_error": "Those of linear gold(I) were 11 to 38% too small, and those of square-planar gold(III) up to 1.9 mm/s off, most of all where the measured one is near zero."}, "notes": ["Spin–orbit coupling is left out, which can move the gradients at and beside Pt and Au. In our tests it moved some heavy elements' by next to nothing, and Bi's in Bi₂Se₃ by over half."], "caution": "Some of these results are doubtful; see the notes after them.", "structure": {"cell": {"a": 8.547, "c": 3.958}, "sites": [["Pd", "8h", 0.3352, 0.3352, 0], ["Pt", "2a", 0, 0, 0], ["Au", "8i", 0.3289, 0, 0]], "relaxed_in": "r²SCAN", "starting_structure": "a calculated one from the Alexandria database"}, "values": {"sites": {"Au": {"isomer_shift_mm_per_s": null, "quadrupole_splitting_mm_per_s": 0.07}}}, "ground_state": {"method": "r²SCAN", "program": "dft", "energy_above_hull_meV_per_atom": 34, "magnetic_order": "none"}, "notes_on_the_results": {"notes": ["The parameters are for atoms at rest. Velocities are for the γ ray of 77.3 keV. The splitting has the sign of eQVzz, for the ground level's tabulated quadrupole moment Q of +547 mb (Stone, IAEA, INDC(NDS)-0833, 2021).", "At Au the isomer shift comes out as +0.04 mm/s.", "At Au, a coarser mesh of k-points changes the quadrupole splitting by 0.03 mm/s.", "So its gradient, in 10²¹ V/m², isn't given as a value: Vzz = +0.68 along c and η = 0.31.", "By Löwdin's projections in the DFT code, Au's d orbitals hold 9.74 electrons, and dxy + dx²−y² − (dxz + dyz)/2 − dz² is 0.00, with z along the axis of Vzz. These counts move charge from anions to cations, so they compare only between sites with like neighbours, and to about 0.03 electron. A positive imbalance makes Vzz more positive, but uneven p orbitals, which aren't counted, often outweigh it.", "The isomer shift is against a source in Pt, from the density at the nucleus by a straight line that is fitted to the measured shifts of 12 sites. It misses those by nearly a fifth of their range, so the shift isn't given as a value."]}, "run_times": {"this_property": ["r²SCAN single point with electric field gradients (9 atoms, 3,000 k-points): 86 s on 4 vCPUs (Intel Xeon).", "r²SCAN single point with electric field gradients on a coarser k-mesh as a check (9 atoms, 1,296 k-points): 58 s on 4 vCPUs (Intel Xeon).", "r²SCAN single point (9 atoms, 648 k-points): 30 s on 4 vCPUs (AMD EPYC).", "Together these used 12 vCPU-minutes."]}}